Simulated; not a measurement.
{"formula": "C8H8ClNO", "space_group": "Cc", "property": "relaxed structure and formation energy", "method": {"name": "r²SCAN+rVV10", "program": "dft", "known_error": "On molecular and organic crystals with hydrogen in our tests, none with a Hubbard U, it put 14 formation energies 0.1 eV per atom below their measured enthalpies, and made volumes 5% too small, on average. Its competing phases and elements may have used any of our builds. Put on one zero, their energies agreed within 0.13 meV per atom in nine of ten, but about one magnetic run in fifty ended in another state."}, "notes": ["The hull is built from a list of measured and predicted phases of these elements, in the same method. Most of those were relaxed by a learned potential and then loosely by DFT, which in a few left the potential's cell as it was.", "The formation energy leaves out zero-point energy, which matters with so much hydrogen, and in our tests those of compounds rich in N–H bonds lay 0.06 to 0.19 eV per atom below their measured enthalpies.", "The cohesive energy is relative to free atoms, and not to free molecules.", "An organic compound can lie far above the hull and still keep, since its bonds change only over high barriers.", "The groups are judged by their atoms' distances, and leave out bonds to metals.", "A label such as C1 counts that element's sites, in the structure's order.", "The formation energy is relative to graphite, H₂ molecules, O₂ molecules, N₂ molecules and Cl₂ molecules.", "Our list of phases has no other structure of this formula, so none was compared.", "In a crystal of molecules, the gap in r²SCAN+rVV10 was typically 35 to 45% narrower than by G₀W₀ in our tests."], "structure": {"cell": {"a": 4.91, "b": 18.236, "c": 8.577, "beta": 98.08}, "sites": [["C", "4a", 0, 0.0189, 0], ["C", "4a", 0.0738, 0.1197, 0.8296], ["C", "4a", 0.1561, 0.2614, 0.4728], ["C", "4a", 0.2374, 0.0383, 0.0994], ["C", "4a", 0.2616, 0.1989, 0.3798], ["C", "4a", 0.3123, 0.1392, 0.9301], ["C", "4a", 0.3951, 0.098, 0.0658], ["C", "4a", 0.4187, 0.4399, 0.365], ["H", "4a", 0.0123, 0.1518, 0.724], ["H", "4a", 0.0805, 0.3878, 0.6428], ["H", "4a", 0.0966, 0.1599, 0.3425], ["H", "4a", 0.2328, 0.4542, 0.2871], ["H", "4a", 0.3005, 0.0067, 0.2054], ["H", "4a", 0.3393, 0.2193, 0.2749], ["H", "4a", 0.3774, 0.4726, 0.0277], ["H", "4a", 0.3972, 0.2188, 0.7727], ["O", "4a", 0.2397, 0.2734, 0.6125], ["N", "4a", 0.46, 0.1995, 0.8843], ["Cl", "4a", 0.0336, 0.3498, 0.9936]], "relaxed_in": "r²SCAN+rVV10", "before_relaxation": {"source": "a measured one from the Crystallography Open Database", "space_group": "Cc", "cell": {"a": 5.062, "b": 18.361, "c": 9.115, "beta": 102.13}, "sites": [["C", "4a", 0, 0.0238, 0], ["C", "4a", 0.0663, 0.1165, 0.8328], ["C", "4a", 0.1359, 0.2595, 0.4764], ["C", "4a", 0.2237, 0.0458, 0.098], ["C", "4a", 0.2381, 0.1998, 0.3879], ["C", "4a", 0.2991, 0.1403, 0.931], ["C", "4a", 0.3812, 0.1025, 0.0665], ["C", "4a", 0.415, 0.4399, 0.3653], ["H", "4a", 0.0124, 0.1402, 0.7412], ["H", "4a", 0.039, 0.3845, 0.6339], ["H", "4a", 0.09, 0.1671, 0.3475], ["H", "4a", 0.2578, 0.4538, 0.2986], ["H", "4a", 0.2732, 0.022, 0.1897], ["H", "4a", 0.2998, 0.2215, 0.304], ["H", "4a", 0.4023, 0.484, 0.0231], ["H", "4a", 0.4075, 0.2103, 0.7952], ["O", "4a", 0.2163, 0.2685, 0.6117], ["N", "4a", 0.4449, 0.1992, 0.8889], ["Cl", "4a", 0.0002, 0.35, 0.9954]]}}, "values": {"formation_energy_eV_per_atom": -0.192, "energy_above_hull_meV_per_atom": 234, "cohesive_energy_eV_per_atom": 4.89, "band_gap_eV": 3.79, "gap_is_direct": false, "least_direct_gap_eV": 3.83, "density_g_per_cm3": 1.48, "volume_Å3_per_atom": 10.0, "magnetic_order": "none", "covalent_groups_of_non_metals_per_formula_unit": {"C8H8ClNO": 1}, "dimensions_of_bonding": 0, "is_polar": true, "nearest_neighbours_Å": {"H–N": 1.03, "C–H": 1.08, "C–O": 1.23, "C–C": 1.39, "C–Cl": 1.78}, "neighbours": {"C1, C2, C4, C7 and C8": "1 H at 1.08 to 1.09 Å and 2 C at 1.39 to 1.40 Å (C–C–C 119 to 121°)", "C3": "1 O at 1.23 Å, 1 N at 1.34 Å (O–C–N 125°) and 1 C at 1.52 Å", "C5": "2 H at 1.09 Å (108° apart), 1 C at 1.52 Å and 1 Cl at 1.78 Å (C–C–Cl 112°)", "C6": "2 C at 1.40 Å and 1 N at 1.40 Å", "H1, H2, H3, H4, H5, H6 and H7": "1 C at 1.08 to 1.09 Å", "H8": "1 N at 1.03 Å, facing 1 O at 1.78 Å (N–H···O 162°)", "O": "1 C at 1.23 Å", "N": "1 H at 1.03 Å and 2 C at 1.34 and 1.40 Å (C–N–C 128°)", "Cl": "1 C at 1.78 Å"}, "lowest_mixture_of_other_formulas": [{"formula": "C", "share_of_atoms": 0.395}, {"formula": "NH4Cl", "space_group": "P-43m", "share_of_atoms": 0.316, "formation_energy_eV_per_atom": -0.706, "structure_is_from": "the Materials Project"}, {"formula": "H2O", "space_group": "R-3", "share_of_atoms": 0.158, "formation_energy_eV_per_atom": -1.067, "structure_is_from": "the Materials Project"}, {"formula": "CH4", "space_group": "I-43m", "share_of_atoms": 0.132, "formation_energy_eV_per_atom": -0.258, "structure_is_from": "the Materials Project"}], "energy_above_that_mixture_meV_per_atom": 234}, "measured": ["Measured at 297 K: a = 5.062 Å, b = 18.361 Å, c = 9.115 Å and β = 102.13° (Gowda et al., Acta Crystallographica E, 2008; COD 2218416). The relaxed volume is 8.2% smaller. In the measured cell, the relaxed fractional coordinates put every atom but H within 0.15 Å of its measured place, and every H within 0.33 Å. A measured place of H is often rough, above all where it was found with X-rays, which hardly see H and put it too near the atom that it is bonded to.", "Measured: volume 10.90 Å³/atom (297 K, diffraction)."], "notes_on_the_results": {"notes": ["DFT reaches this structure both by itself and after a learned potential has taken the relaxation's first steps. No distortion of lower symmetry was looked for, except any that an order of spins or orbitals brings, so the crystal may be unstable against one.", "Its volume ends 8% smaller than in the measured structure from which it began. The calculation leaves out thermal and zero-point expansion.", "The strongest bonds, judged by their lengths, form separate C₈H₈ONCl groups, and the shortest contact between those is H–O at 1.78 Å. Between atoms other than H it is O–N at 2.78 Å.", "No moments survive from a start with parallel spins.", "The band gap is indirect, from a point near k = (0.47, 0, 0.06) to the zone-boundary point k = (0, 1, 0). The least direct gap lies at the zone-boundary point k = (0.5, 0.5, 0). Here k is in the reciprocal axes of the conventional cell."]}, "run_times": {"relaxation_and_ground_state": ["The learned potential PET-MAD, first guess at the structure, which DFT may not use (38 atoms): 26 s on 4 vCPUs (AMD EPYC).", "r²SCAN+rVV10 single point, 2 runs (38 atoms, spin-polarised): 10 s (24 k-points) and 14 s (36 k-points) on 16 vCPUs (AMD EPYC).", "r²SCAN+rVV10 relaxation, 4 runs (38 atoms): from 4 s (20 k-points, 2 steps) to 46 s (36 k-points, 16 steps) on 16 vCPUs (AMD EPYC), summing to 83 s.", "r²SCAN+rVV10 single point with band energies, 2 runs (38 atoms, 36 k-points): 17 s (bands at 48 k-points) and 19 s (bands at 80 k-points) on 16 vCPUs (AMD EPYC).", "Together these used 40 vCPU-minutes."]}}